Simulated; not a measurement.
{"formula": "FePdO4", "space_group": "I4_1md", "property": "lattice thermal conductivity", "of": {"temperature_K": 300}, "method": {"name": "the phonons' Boltzmann equation by relaxation times, with three-phonon and isotope scattering but none by electrons or spins, and wave-like tunnelling between branches, on forces from r²SCAN+U", "program": "The DFT code and phono3py 4.13, with our own scripts for the force constants", "known_error": "In our tests near 300 K, some in PBEsol, crystals that were too anharmonic for this method or had imaginary modes came out at 0.3 to 4 times the measured value."}, "notes": ["The crystal is taken as perfectly ordered, and any mixing of its elements on one kind of site, as in a solid solution, would usually lower the conductivity, and greatly if their masses differ widely.", "The forces are those of the ferromagnetic state that was calculated, at 0 K. Heat that the spins carry is left out, and so is their scattering of phonons. That scattering would lower the lattice's part, above all where the spins are disordered. In r²SCAN+U the crystal has no gap, or one of under 0.1 eV. Heat that electrons carry, which is most of a good metal's, is left out, and so is their scattering of phonons. In our test, InAs, InSb and black phosphorus, whose calculated gaps are under 0.1 eV, came within 13% of their measured conductivities. Cu, TiC and θ-TaN came within 15% of the lattice's part in published calculations that have that scattering, but W was 4 times as high. Al was about 2 to 3.5 times as high as published even without it. TiN, HfN, TaC and NbC, which were checked for their high values, were 4 to 9 times as high as published lattice parts.", "An element's sites are numbered in the order in which the structure lists them.", "The supercells' electrons are smeared by 0.2 eV, which weakens any anomaly that comes from the Fermi surface.", "Wavevectors q are in the reciprocal axes of the conventional cell.", "The remaining notes are on the crystal's structure and ground state.", "r²SCAN+U can choose the wrong magnetic order, or give one to a crystal that really has none."], "caution": "Some of these results are doubtful; see the notes after them.", "values": {"conductivity_W_per_m_K": null}, "structure": {"cell": {"a": 6.378, "c": 6.06}, "sites": [["Fe", "4a", 0, 0, 0], ["Pd", "4a", 0, 0, 0.4964], ["O", "8b", 0, 0.1914, 0.7552], ["O", "8b", 0, 0.1921, 0.2384]], "relaxed_in": "r²SCAN+U (U = 2.5 eV on Fe)", "starting_structure": "a calculated one from the Alexandria database"}, "ground_state": {"method": "r²SCAN+U", "program": "dft", "energy_above_hull_meV_per_atom": 95, "magnetic_order": "ferromagnetic"}, "notes_on_the_results": {"notes": ["The conductivity isn't settled, since the fitted force constants give imaginary phonons, among them a long sound wave of 11i cm⁻¹ at q = (1/7, 0, 0) (in the Brillouin zone of I4_1md), moving the atoms mostly perpendicular to c, with 42% of its kinetic energy on Pd, 37% on O (21% on O1 and 16% on O2) and 21% on Fe, so the crystal may be unstable at 0 K in this method, though the error from the fit or the k-points can be as large in a soft mode.", "With the imaginary modes simply left out, phono3py gives 12 W/(m K) at 300 K, as a mean over directions, with principal values from 11 to 15. That is by relaxation times and tunnelling, and without four-phonon scattering. It may be far off, and counts as no value. In our test in DFT, five real crystals with modes of up to 110i cm⁻¹ came out at 0.3 to 1.9 times their measured conductivities.", "A separate calculation of its harmonic spectrum, by frozen waves, found no imaginary mode at its own wavevectors.", "The remaining notes are on the crystal's structure and ground state.", "The crystal comes out as a metal with its U, which suits insulators: a U favours moments, and an order of charges or orbitals that would open a gap can be missed."]}, "run_times": {"this_property": ["Drawing of randomly displaced supercells: 2 s on 4 vCPUs (AMD EPYC).", "r²SCAN+U single point, 122 runs (spin-polarised): from 25 s (36 atoms, 48 k-points) to 3.5 min (60 atoms, 96 k-points) on 16 vCPUs (AMD EPYC), summing to 2.3 h.", "phono3py, harmonic phonons, after a fit of force constants to given forces (12 atoms, 686 q-points): 41 s on 16 vCPUs (AMD EPYC).", "phono3py, phonon Boltzmann transport by relaxation times with three-phonon scattering, after a fit of force constants to given forces (12 atoms, 686 q-points): 1.8 min on 16 vCPUs (AMD EPYC).", "Together these used 38 vCPU-hours."]}}